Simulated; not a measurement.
{"formula": "Na2Ba3Cr4F20", "space_group": "P2_1/c", "property": "electric field gradients and quadrupole couplings", "method": {"name": "r²SCAN+U (U = 1 eV on Cr)", "program": "dft", "known_error": "In our tests on 74 crystals, none a known magnet or with a U, 83 quadrupole couplings lay typically 10% from the measured ones, but small ones can be far off, and in four salts with nearly degenerate d orbitals Fe's Mössbauer splittings were mostly 1.6 to 3 times too large."}, "notes": ["The gradients are for atoms at rest. Vzz is the tensor's principal value of largest size. A coupling is the size of eQVzz/h, for the isotope's tabulated quadrupole moment Q (Stone, IAEA, INDC(NDS)-0833, 2021). A site's number counts its element's sites in the structure's order.", "The gradients are those of the magnetic state, whose order, uneven filling of the orbitals or slight distortion can give a site a gradient or an asymmetry that the structure's symmetry forbids. Where it makes a site's atoms differ, the largest is given. An NQR line leaves out the hyperfine field of that order, which would split it.", "The remaining notes are on the crystal's structure and ground state.", "In our tests on five chlorides and bromides, the gap in r²SCAN with a U was up to 1.5 eV too narrow. We have tested no fluoride, whose gap may be several eV too narrow.", "r²SCAN+U can choose the wrong magnetic order, or give one to a crystal that really has none."], "caution": "The crystal's structure or ground state is in some doubt; see the notes after the results.", "values": {"sites": {"Na": {"Vzz_1e21_V_per_m2": 1.27, "asymmetry": 0.6, "Vzz_axis": "at 88° to its shortest bond (to F)", "isotope": "23Na", "quadrupole_coupling_size_MHz": 3.19, "highest_NQR_line_MHz": 1.69}, "Ba1": {"Vzz_1e21_V_per_m2": -14.8, "asymmetry": 0.33, "isotope": "137Ba", "quadrupole_coupling_size_MHz": 84.6, "highest_NQR_line_MHz": 43.1}, "Ba2": {"Vzz_1e21_V_per_m2": 6.17, "asymmetry": 0.48, "isotope": "137Ba", "quadrupole_coupling_size_MHz": 35.2, "highest_NQR_line_MHz": 18.3}, "Cr1": {"Vzz_1e21_V_per_m2": -2.43, "asymmetry": 0.28, "isotope": "53Cr", "quadrupole_coupling_size_MHz": 8.82, "highest_NQR_line_MHz": 4.47}, "Cr2": {"Vzz_1e21_V_per_m2": -2.61, "asymmetry": 0.23, "isotope": "53Cr", "quadrupole_coupling_size_MHz": 9.45, "highest_NQR_line_MHz": 4.77}, "F1": {"Vzz_1e21_V_per_m2": 9.76, "asymmetry": 0.5}, "F2": {"Vzz_1e21_V_per_m2": 7.87, "asymmetry": 0.09}, "F3": {"Vzz_1e21_V_per_m2": 7.77, "asymmetry": 0.21}, "F4": {"Vzz_1e21_V_per_m2": 7.29, "asymmetry": 0.11}, "F5": {"Vzz_1e21_V_per_m2": 8.66, "asymmetry": 0.32}, "F6": {"Vzz_1e21_V_per_m2": 7.69, "asymmetry": 0.25}, "F7": {"Vzz_1e21_V_per_m2": 7.92, "asymmetry": 0.39}, "F8": {"Vzz_1e21_V_per_m2": 7.58, "asymmetry": 0.19}, "F9": {"Vzz_1e21_V_per_m2": 7.84, "asymmetry": 0.1}, "F10": {"Vzz_1e21_V_per_m2": 10.4, "asymmetry": 0.42}}}, "structure": {"cell": {"a": 5.408, "b": 20.694, "c": 9.007, "beta": 126.14}, "sites": [["Na", "4e", 0.2006, 0.0904, 0.7229], ["Ba", "2a", 0, 0, 0], ["Ba", "4e", 0.0282, 0.223, 0.0036], ["Cr", "4e", 0.3122, 0.6034, 0.2897], ["Cr", "4e", 0.5011, 0.6382, 0.9702], ["F", "4e", 0.1022, 0.0981, 0.4355], ["F", "4e", 0.1167, 0.6781, 0.8615], ["F", "4e", 0.1681, 0.6117, 0.4352], ["F", "4e", 0.2795, 0.1076, -0.0052], ["F", "4e", 0.3018, 0.5671, 0.8094], ["F", "4e", 0.2994, 0.2104, 0.3707], ["F", "4e", 0.3174, 0.512, 0.3139], ["F", "4e", 0.3314, 0.6942, 0.2742], ["F", "4e", 0.4622, 0.1782, 0.7054], ["F", "4e", 0.4814, 0.592, 0.1515]], "relaxed_in": "r²SCAN+U (U = 1 eV on Cr)", "starting_structure": "a measured one from the Crystallography Open Database"}, "ground_state": {"method": "r²SCAN+U", "program": "dft", "energy_above_hull_meV_per_atom": 0, "magnetic_order": "ferromagnetic", "kind_of_order_is_decided_in_this_method": false}, "notes_on_the_results": {"notes": ["The remaining notes are on the crystal's structure and ground state.", "The magnetic order is undecided, since the lowest states are too close to rank with confidence."]}, "run_times": {"this_property": ["r²SCAN+U single point with electric field gradients (58 atoms, 48 k-points, spin-polarised): 2.6 min on 16 vCPUs (AMD EPYC)."]}}